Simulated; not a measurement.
{"formula": "SrYB12", "space_group": "Fm-3m", "property": "optical response and colour of a metal", "method": {"name": "r²SCAN", "program": "dft", "known_error": "In our tests on 21 metals, its reflectance near 633 nm missed the measured one by 4 percentage points in the median, but by 19 to 28 in copper, TiN and AuAl₂, and in an earlier test by 38 in VN."}, "notes": ["The spectrum is that of independent particles, without local fields or spin–orbit coupling. The free electrons' damping isn't calculated, but taken as 0.1 eV. The transitions between bands are smeared by 0.1 eV, and their lifetimes, which would smooth peaks and dips, are left out.", "A reflectance is a flat surface's at normal incidence, and the colour is that of its mirror reflection in daylight. They and ε are means over polarisations. The film is free-standing and has that mean ε, and the sunlight is AM1.5G. The sphere is far smaller than the wavelength, and a value for a range is a mean over photon energy. The dip is the lowest clear local minimum from 390 to 750 nm, and its place is only rough.", "The lowest plasmon is taken as the first energy at which ε₁ rises through zero with an ε₂ under 2, or under 5 if that zero is sharp. The strongest peak of energy loss can lie far higher."], "values": {"unscreened_plasma_energy_of_free_electrons_eV": 4.09, "lowest_plasmon_eV": 1.56, "interband_onset_eV": 0.42, "width_of_clear_window_above_plasmon_eV": 0.64, "reflectance_percent": {"450 nm": 27, "550 nm": 20, "633 nm": 13, "650 nm": 11}, "permittivity_at_633_nm": {"ε1": 4.2, "ε2": 1.1}, "dip_in_reflectance": {"wavelength_nm": 740, "reflectance_percent": 6}, "interband_ε2": {"0.5 eV": 9.0, "0.75 eV": 18, "1 eV": 4.6, "1.25 eV": 1.9, "1.5 eV": 1.1, "2 eV": 0.88, "3 eV": 4.1, "5 eV": 8.4}, "colour_CIELAB": {"L*": 52, "a*": -7, "b*": -13, "C*": 14}, "sunlight_absorbed_by_an_opaque_piece_percent": 60, "daylight_through_a_10_nm_film_percent": 79, "absorption_of_a_small_sphere_in_water_um2_per_um3": {"400 to 700 nm": 4.9, "700 to 1350 nm": 22}, "mean_interband_ε2_from_800_to_2500_nm": 8.9}, "structure": {"cell": {"a": 8.266}, "sites": [["Sr", "4a", 0, 0, 0], ["Y", "4b", 0.5, 0.5, 0.5], ["B", "48g", 0.1003, 0.25, 0.25]], "relaxed_in": "r²SCAN", "starting_structure": "a calculated one from the Alexandria database"}, "ground_state": {"method": "r²SCAN", "program": "dft", "energy_above_hull_meV_per_atom": 2, "magnetic_order": "none"}, "notes_on_the_results": {"notes": ["With the transitions between bands, the lowest plasmon lies at 1.56 eV, where the mean ε₁ rises through zero and ε₂, with the free electrons' part, is 1.4.", "Up to 8 eV, the mean ε₂ of the transitions between bands has local peaks of 32 at 0.6 eV, 9.5 at 4.0 eV and 7.6 at 7.6 eV. It first reaches 1 at 0.42 eV. It stays under 1 from the plasmon up to 2.21 eV, which is a clear window of 0.64 eV.", "Between 0.5 and 5 eV, a small sphere of it in water absorbs with its most prominent peak at 1.37 eV, where its cross-section for each volume is 70 μm² per μm³ and ε is −3.2 + 2.0i. The sphere's plasmon needs ε₁ near −3.5 and a small ε₂."]}, "run_times": {"this_property": ["r²SCAN single point with independent-particle optics (14 atoms, 432 k-points, 87 bands, k·p interpolation between the k-points): 16 s on 4 vCPUs (AMD EPYC)."]}}